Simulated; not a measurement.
{"reaction": "[B(OH)₃] + HF ⇌ [BF(OH)₂(H₂O)]", "what": "Exchange of hydroxide, oxide or water for HF, to give B(III) with 1 × fluoride, at a net charge of 0", "ligand": {"name": "fluoride", "as_a_neutral_molecule": "HF", "SMILES_without_its_movable_protons,_and_with_its_donors_numbered": "[F-:1]"}, "about": "An equilibrium in water at 25 °C and infinite dilution, of the sort that decides what wet etches, cleans and polishes dissolve and keep in solution. A complex here has one central atom, and is given in its lowest form found, with whatever number of bound waters that has. Ions and ligands are crossed to fill series, so many of these species would really precipitate, polymerise or react further, or form too slowly to be seen, and none of that is considered.", "series": ["Exchange of hydroxide, oxide or water for HF, to give M(III) with 1 × fluoride, at a net charge of 0", "Exchange of hydroxide, oxide or water for L, with a charge of 0, to give B(III) with 1 × L, at a net charge of 0", "Exchange of hydroxide, oxide or water for HF, to give B(III) with n × fluoride, at a net charge of 0", "Exchange of hydroxide, oxide or water for HF, to give B(III) with 1 × fluoride, at a net charge of q"], "method": {"solvent": "There are two models of the water, both inside a continuum. The fuller one gives each solute 12 explicit outer waters, beyond any that are bound to its centre. The other has no outer waters. The continuum has no hydrogen bonds, and hydrates small or highly charged ions too weakly, so without outer waters a reaction that neutralises charge is often too favourable by many powers of ten.", "structures": "The learned potential OrbMol-v2, with a cheap continuum and corrections from DFT, searched the number of bound waters, the donors, the protons' places, the shape and the conformation. The lowest forms were then relaxed in B3LYP-D4 by PySCF, in C-PCM water with SMD's radii, with def2-SVP on H to F, def2-TZVP on heavier atoms (less the main groups' f functions), and diffuse functions on N, chalcogens and halogens. They were ranked by their free energy in ωB97M-V, the main method, less 8 kJ/mol for each bound water, which is our estimate of its gain from outer waters. The lowest was given outer waters, as were any close second and any likely form with one or two more bound waters, which may last only among outer ones. The lowest of those was then taken, by that method and the potential's vibrations, or by DFT's own where those were in doubt. It's used in every method. The model with no outer waters uses the form from which that cluster was begun, which needn't be its own lowest. Except under its clusters, a species is described below as it is with no outer waters.", "outer_waters": "The learned potential searched about 250 arrangements of the outer waters on that form, and B3LYP-D4 relaxed the whole of the likeliest cluster in which the solute keeps its protons and ligands. Its vibrations are from one-sided differences of DFT's forces, less the potential's estimate of their anharmonic error. A solute X has the chemical potential of X(H₂O)₁₂, less that of (H₂O)₁₂ at a twelfth of the liquid's concentration. One minimum so stands for the liquid's many arrangements. Bound waters may come off as it relaxes, which leaves more than 12 outer ones, and those further ones are subtracted at water's own chemical potential. The solute's conformation isn't searched again among the waters, so it may keep an inner hydrogen bond that they would really open. A free ligand, or an ion with only water's ligands, usually has the mean of two or three independent searches. Any CCSD(T) value with outer waters is ωB97M-V's, plus what CCSD(T) changes in the reaction without them, in which each proton is for this counted as H₃O⁺ less H₂O. There is none if a species has another form among the waters.", "free_energies": "All methods share the terms for nuclear motion: a rigid rotor with B3LYP-D4's unscaled harmonic vibrations, from differences of its forces, with Grimme's free-rotor entropy for modes under about 100 cm⁻¹. Small imaginary wavenumbers, which waters' nearly free turns often give, count as real. The terms include the spin's multiplicity and the symmetry number, which for a complex and its clusters is that of its donors on the nearest ideal polyhedron, halved if it's chiral and its ligand isn't. A linear complex has the whole molecule's, if that is larger. Other forms, conformers and orbital degeneracy aren't counted. Solutes are at 1 mol/L, and water is the pure liquid.", "energies": "Final energies are single points by PySCF, in the def2-TZVPD basis with density fitting, in SMD's continuum of water at 25 °C, with SMD18's radii for Br and I and at least 2 Å for each metal. Elements past Kr have def2's scalar-relativistic core potentials, and there is no other relativity, no spin–orbit coupling and no counterpoise correction. The second continuum is C-PCM, with 1.2 times the van der Waals radii (1.32 Å for H, and at least 2.4 Å for metals) and no surface tensions. The values in a vacuum are on the same structures. There most ions with two or more negative charges don't bind their last electrons, which only the basis holds in. CCSD(T) is a composite estimate of its basis limit in a vacuum, with ωB97M-V's solvation energy added: Hartree–Fock in quadruple zeta, MP2's correlation extrapolated from triple and quadruple zeta (both by PySCF), and Psi4's DLPNO-CCSD(T) less its local MP2 in triple zeta, with its normal cut-offs, but for a tight one on pairs and looser ones on triples. The bases are jun-cc-pV(n+d)Z for H, B to F and Al to Cl, cc-pwCVnZ for the d block, and aug-cc-pwCVnZ less its highest diffuse shell for the heavier p block, with core potentials from Cu on. The d block's outer cores and the heavier p block's d shells are correlated, and other cores are frozen. On 14 small reactions of ours, the local approximation was 0.014 eV (0.6% of their mean size) from canonical CCSD(T) on average, and at most 0.04 eV (3%), and bound every complex a little too weakly.", "water": "With outer waters, a water molecule's chemical potential is the step from (H₂O)₁₂ to (H₂O)₁₃, by the means of about 16 searches of each. Without them, it's that of one molecule in the continuum, at 55.34 mol/L.", "properties": "Charges, spins and Wiberg's bond orders are of ωB97M-V's orbitals in SMD, in intrinsic atomic orbitals that are built on the free atoms' Hartree–Fock orbitals. The frontier levels are that calculation's too, where the lowest empty one is often a diffuse state, and the dipole is about the centre of mass.", "tests": "Of 464 species that were searched again with twice the starts, 13 came out over 14 kJ/mol lower with outer waters, which is 2.5 powers of ten in a constant, and 13 as much higher. The largest fall was 25 kJ/mol. Of 925 searches of outer waters on ions that had several, 1 ended over 25 kJ/mol above their middle one, or the lower of two. Such a stray is left out, but wouldn't be noticed in a complex with a ligand, which nearly always has only one. In 189 reactions with no outer waters, ωB97M-V/def2-QZVPPD was 2.9 kJ/mol from the main method on average (4.2% of their free energies' mean size). In 189 reactions with no outer waters, ωB97M-V by Psi4 was 0.9 kJ/mol from the main method on average (1.3% of their free energies' mean size).", "runs": "The runs below include those on rival forms, whose warnings needn't apply to the forms that are used."}, "results": [{"model": "with 12 outer waters", "equation": "[B(OH)₃] + HF ⇌ [BF(OH)₂(H₂O)]", "known_error": "We found too few measured constants of this sort to check it. As a rough guide, this is the check of our binding constants. Against 553 binding constants that were measured, or follow from measured constants, ωB97M-V's values with 12 outer waters were 2.5 powers of ten off on average (50% of their mean size), with a mean error of +1.8.", "scatter": "Independent searches of one solute's outer waters scatter by about 6 kJ/mol, which here is a standard deviation of about 1.3 in the value.", "log₁₀ K of exchange": {"ωB97M-V": 1.5, "PBE0-D3(BJ)": 0.9, "r²SCAN-D4": 0.7}, "agreement": "The 3 methods agree in sign, and span 0.8, or 53% of ωB97M-V's value. They share the structures and the model of the water, whose errors aren't in that spread."}, {"model": "with no outer waters", "equation": "[B(OH)₃] + HF ⇌ [BF(OH)₂] + H₂O", "known_error": "We found too few measured constants of this sort to check it. As a rough guide, this is the check of our binding constants. Against 553 binding constants that were measured, or follow from measured constants, ωB97M-V's values with no outer waters were 9.3 powers of ten off on average (185% of their mean size), with a mean error of +9.3.", "log₁₀ K of exchange": {"ωB97M-V": 2.5, "PBE0-D3(BJ)": 2.3, "r²SCAN-D4": 2.9, "LC-ωPBE-D3(BJ)": 2.3, "CCSD(T)": 2.6}, "agreement": "The 5 methods agree in sign, and span 0.6, or 24% of ωB97M-V's value. They share the structures and the model of the water, whose errors aren't in that spread.", "in_another_continuum": {"ωB97M-V in C-PCM": 1.8}}], "free_energy's_parts_kJ_per_mol": {"ωB97M-V energy in a vacuum": -1.6, "ωB97M-V SMD solvation": -18.1, "B3LYP-D4 nuclear motion, with spin and symmetry": 5.2, "total with no outer waters": -14.5, "ωB97M-V change to the model with outer waters": 6.1, "total with 12 outer waters": -8.4}, "species": [{"species": "[B(OH)₃]", "spin": "singlet", "coordination_number": 3, "shape": "trigonal planar", "bonds_to_the_centre": [{"donor": "OH", "B3LYP-D4_lengths_Å": [1.371, 1.371, 1.371], "ωB97M-V_bond_orders": [0.99, 0.99, 0.99]}], "ωB97M-V_charges_e": {"B": 1.02, "OH, on average": -0.34}, "most_positive_proton": {"on": "O", "ωB97M-V_charge_e": 0.425, "B3LYP-D4_bond_length_Å": 0.969}, "ωB97M-V_levels_eV": {"highest filled": -11.843, "lowest empty": 0.612}, "ωB97M-V_dipole_D": 0.02, "ωB97M-V_SMD_solvation_energy_kJ_per_mol": -45.9, "CCSD_T1_diagnostic": 0.0114, "B3LYP-D4_zero_point_energy_kJ_per_mol": 124.5, "B3LYP-D4_symmetric_stretch_of_the_bonds_to_the_centre_cm⁻¹": 874, "symmetry_number": 6, "searched": {"relaxations by the learned potential": 264, "constitutions ranked by DFT": 4, "forms that DFT began to relax": 2}, "its_clusters_with_outer_waters": [{"hydrogen_bonds_given_to_the_outer_waters": 3, "hydrogen_bonds_taken_from_them": 3, "ωB97M-V_charge_on_them_e": 0.08, "B3LYP-D4_bonds_to_the_centre_Å": {"OH": [1.368, 1.369, 1.375]}, "ωB97M-V_chemical_potential_less_that_with_no_outer_waters_kJ_per_mol": 17.7}, {"hydrogen_bonds_given_to_the_outer_waters": 3, "hydrogen_bonds_taken_from_them": 3, "ωB97M-V_charge_on_them_e": 0.08, "B3LYP-D4_bonds_to_the_centre_Å": {"OH": [1.372, 1.372, 1.373]}, "ωB97M-V_chemical_potential_less_that_with_no_outer_waters_kJ_per_mol": 13.8}, {"hydrogen_bonds_given_to_the_outer_waters": 3, "hydrogen_bonds_taken_from_them": 3, "ωB97M-V_charge_on_them_e": 0.09, "B3LYP-D4_bonds_to_the_centre_Å": {"OH": [1.368, 1.373, 1.374]}, "ωB97M-V_chemical_potential_less_that_with_no_outer_waters_kJ_per_mol": 15.5}]}, {"species": "HF", "spin": "singlet", "most_positive_proton": {"on": "F", "ωB97M-V_charge_e": 0.511, "B3LYP-D4_bond_length_Å": 0.936}, "ωB97M-V_most_negative_donor's_charge_e": -0.51, "ωB97M-V_levels_eV": {"highest filled": -14.327, "lowest empty": 2.126}, "ωB97M-V_dipole_D": 2.17, "ωB97M-V_SMD_solvation_energy_kJ_per_mol": -17.9, "CCSD_T1_diagnostic": 0.01, "B3LYP-D4_zero_point_energy_kJ_per_mol": 23.4, "symmetry_number": 1, "searched": {"relaxations by the learned potential": 88, "constitutions ranked by DFT": 1, "forms that DFT began to relax": 1}, "its_clusters_with_outer_waters": [{"hydrogen_bonds_given_to_the_outer_waters": 1, "hydrogen_bonds_taken_from_them": 2, "ωB97M-V_charge_on_them_e": 0.17, "ωB97M-V_chemical_potential_less_that_with_no_outer_waters_kJ_per_mol": -12.1}, {"hydrogen_bonds_given_to_the_outer_waters": 1, "hydrogen_bonds_taken_from_them": 1, "ωB97M-V_charge_on_them_e": 0.16, "ωB97M-V_chemical_potential_less_that_with_no_outer_waters_kJ_per_mol": -9.1}, {"hydrogen_bonds_given_to_the_outer_waters": 1, "hydrogen_bonds_taken_from_them": 2, "ωB97M-V_charge_on_them_e": 0.17, "ωB97M-V_chemical_potential_less_that_with_no_outer_waters_kJ_per_mol": -8.6}]}, {"species": "[BF(OH)₂]", "spin": "singlet", "coordination_number": 3, "shape": "trigonal planar", "bonds_to_the_centre": [{"donor": "F", "B3LYP-D4_lengths_Å": [1.351], "ωB97M-V_bond_orders": [0.82]}, {"donor": "OH", "B3LYP-D4_lengths_Å": [1.356, 1.356], "ωB97M-V_bond_orders": [1.02, 1.02]}], "ωB97M-V_charges_e": {"B": 1.1, "F": -0.46, "OH, on average": -0.32}, "most_positive_proton": {"on": "O", "ωB97M-V_charge_e": 0.434, "B3LYP-D4_bond_length_Å": 0.97}, "ωB97M-V_levels_eV": {"highest filled": -12.133, "lowest empty": 0.6}, "ωB97M-V_dipole_D": 5.13, "ωB97M-V_SMD_solvation_energy_kJ_per_mol": -51.1, "CCSD_T1_diagnostic": 0.0117, "B3LYP-D4_zero_point_energy_kJ_per_mol": 93.6, "symmetry_number": 2, "searched": {"relaxations by the learned potential": 264, "constitutions ranked by DFT": 4, "forms that DFT began to relax": 5}, "other_forms": [{"form": "[BF(OH)₂(H₂O)]", "spin": "singlet", "shape": "tetrahedral", "donors": {"F": 1, "OH": 2, "H₂O": 1}, "free_energy_above_it_with_no_outer_waters_kJ_per_mol": {"ωB97M-V": 24.7, "PBE0-D3(BJ)": 26.3, "r²SCAN-D4": 23.6, "LC-ωPBE-D3(BJ)": 25.4}}], "B3LYP-D4_atoms_Å": "B 0.000 0.000 0.000; F 0.121 -0.474 1.260; O -0.464 -0.878 -0.923; O 0.359 1.294 -0.188; H 0.267 1.617 -1.097; H -0.544 -0.525 -1.823", "forms_compared_with_outer_waters": {"about": "Each is from its own search, and as DFT left it. Their free energies are by ωB97M-V and the learned potential's vibrations, and are unsure by about 10 kJ/mol. ", "forms": [{"form": "[BF(OH)₂(H₂O)]", "spin": "singlet", "shape": "tetrahedral", "donors": {"F": 1, "OH": 2, "H₂O": 1}, "free_energy_kJ_per_mol": 0}, {"form": "[BF(OH)₂]", "spin": "singlet", "shape": "trigonal planar", "donors": {"F": 1, "OH": 2}, "free_energy_kJ_per_mol": 6}]}, "its_clusters_with_outer_waters": [{"its_form_in_this_cluster": {"form": "[BF(OH)₂(H₂O)]", "spin": "singlet", "shape": "tetrahedral", "donors": {"F": 1, "OH": 2, "H₂O": 1}}, "hydrogen_bonds_given_to_the_outer_waters": 4, "hydrogen_bonds_taken_from_them": 2, "ωB97M-V_charge_on_them_e": 0.2, "B3LYP-D4_bonds_to_the_centre_Å": {"F": [1.418], "OH": [1.436, 1.442], "H₂O": [1.564]}, "ωB97M-V_chemical_potential_less_that_with_no_outer_waters_kJ_per_mol": 2.8}], "the_first_cluster's_B3LYP-D4_atoms_Å": "B 0.000 0.000 0.000; F -0.220 0.567 1.280; O -0.814 -1.182 -0.140; O -0.185 1.026 -0.987; H -0.043 0.730 -1.910; H -0.741 -1.579 -1.032; O 1.494 -0.462 0.018; H 1.683 -1.350 -0.438; H 2.180 0.208 -0.324; O 4.530 -2.542 -2.187; H 3.590 -2.626 -1.885; H 4.474 -2.363 -3.138; O 1.369 -4.658 0.564; H 0.680 -4.147 1.063; H 2.077 -4.824 1.204; O -0.501 -3.087 1.749; H -0.649 -2.385 1.057; H -1.369 -3.494 1.889; O 0.367 0.303 -3.650; H 1.235 0.779 -3.678; H -0.193 0.731 -4.315; O 1.984 -2.697 -1.208; H 1.805 -3.454 -0.589; H 1.230 -2.679 -1.845; O 2.650 1.755 -3.433; H 2.299 2.687 -3.386; H 3.343 1.759 -4.110; O 0.535 3.628 -0.641; H 0.266 2.679 -0.740; H 1.347 3.594 -0.085; O -0.208 -2.191 -2.730; H -0.676 -2.743 -3.373; H -0.004 -1.339 -3.186; O 5.522 -0.417 -0.788; H 6.299 -0.070 -1.252; H 5.220 -1.193 -1.328; O 2.909 3.297 0.793; H 3.173 2.543 0.209; H 3.571 3.986 0.632; O 3.320 1.155 -0.847; H 3.140 1.371 -1.795; H 4.167 0.635 -0.836; O 1.496 4.162 -3.112; H 2.099 4.917 -3.042; H 1.135 4.027 -2.192"}], "run_times": ["a search by a learned potential (OrbMol-v2, with a cheap continuum), with single points by B3LYP-D4 in C-PCM water in PySCF, 4 runs (2 to 7 atoms): 18 to 73 s each on 8 vCPUs (AMD EPYC).", "relaxation of the likeliest forms by B3LYP-D4 in C-PCM water, in PySCF, 5 runs (2 to 9 atoms): 16 to 59 s each on 4 vCPUs (AMD EPYC, Intel Xeon).", "a search by a learned potential (OrbMol-v2, with a cheap continuum), with single points and forces by B3LYP-D4 in C-PCM water in PySCF, 2 runs (9 to 10 atoms): 69 to 71 s each on 8 vCPUs (AMD EPYC).", "vibrations by B3LYP-D4 in C-PCM water, in PySCF, 5 runs (2 to 9 atoms): 5 to 114 s each on 4 vCPUs (AMD EPYC, Intel Xeon).", "def2-TZVPD single points in PySCF, in four functionals in SMD water, and in ωB97M-V also in C-PCM and a vacuum, 9 runs (2 to 9 atoms): 9 to 103 s each on 4 vCPUs (AMD EPYC, Intel Xeon).", "a search for forms with more bound waters by a learned potential (OrbMol-v2, with a cheap continuum), with single points by B3LYP-D4 in C-PCM water in PySCF, 2 runs (9 to 10 atoms): 18 to 23 s each on 8 vCPUs (AMD EPYC).", "a search of outer waters by a learned potential (OrbMol-v2, with a cheap continuum), 8 runs (38 to 45 atoms): 374 to 978 s each on 32 vCPUs (AMD EPYC, Intel Xeon).", "relaxation with outer waters by B3LYP-D4 in C-PCM water, in PySCF, 8 runs (38 to 45 atoms): 279 to 572 s each on 16 vCPUs (AMD EPYC, Intel Xeon).", "vibrations with outer waters by B3LYP-D4 in C-PCM water, in PySCF, 7 runs (38 to 45 atoms): 856 to 1,628 s each on 32 vCPUs (AMD EPYC).", "def2-TZVPD single points in PySCF, in three functionals in SMD water, 7 runs (38 to 43 atoms): 551 to 1,005 s each on 8 vCPUs (AMD EPYC, Intel Xeon).", "def2-TZVPD single points in PySCF, in three functionals in SMD water (45 atoms): 566 s on 16 vCPUs (AMD EPYC)."]}